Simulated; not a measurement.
{"formula": "Ca3CeNp2N6", "space_group": "C2/m", "property": "relaxed structure and formation energy", "method": {"name": "r²SCAN", "program": "dft", "known_error": "On compounds of Pa to Cm in our tests, with or without rVV10, it missed over 50 measured formation enthalpies by 0.07 to 0.08 eV per atom and 147 volumes by 2.2% on average."}, "notes": ["A learned potential took the relaxation's first steps, and DFT finished it. No distortion of lower symmetry was looked for, except any that an order of spins or orbitals brings, so the crystal may be unstable against one.", "The values with spin–orbit coupling rest on a further run, with no atom moved and the spins started along c. All the others leave it out. With Pa to Cm we haven't tested the coupling's effect on the formation energy against measurement, and it can differ much between functionals and between programs.", "The hull is built from a list of measured and predicted phases of these elements, in the same method. Most of those were relaxed by a learned potential and then loosely by DFT, which in a few left the potential's cell as it was.", "In our tests the cohesive energies of Th to Cm missed by up to 1 eV per atom.", "A label such as Ca1 counts that element's sites, in the structure's order.", "The formation energy is relative to fcc Ca, fcc Ce, α-Np and N₂ molecules.", "Our list of phases has no other structure of this formula, so none was compared.", "A partly filled 5f shell has several states in r²SCAN, and a calculation can end in one that is up to 0.1 eV per atom above the lowest, with another gap and another ranking of the magnetic orders.", "The moments on neptunium are the spins alone, without the orbital moment, which opposes the spin and is usually as large or larger. The real moments on neptunium, and their order, may be quite different, or they may vanish.", "Neptunium has no stable isotope, so this crystal is radioactive.", "r²SCAN can choose the wrong magnetic order, or give one to a crystal that really has none."], "values": {"formation_energy_eV_per_atom": -1.516, "energy_above_hull_meV_per_atom": 7, "cohesive_energy_eV_per_atom": 5.49, "band_gap_eV": 0.4, "gap_is_direct": false, "least_direct_gap_eV": 0.51, "density_g_per_cm3": 7.34, "volume_Å3_per_atom": 15.44, "magnetic_order": "antiferromagnetic", "kind_of_order_is_decided_in_this_method": true, "net_moment_μB_per_formula_unit": 0.0, "formation_energy_with_spin_orbit_eV_per_atom": -1.525, "band_gap_with_spin_orbit_eV": 0.33, "dimensions_of_bonding": 3, "is_polar": false, "nearest_neighbours_Å": {"Np–N": 2.37, "Ce–N": 2.41, "Ca–N": 2.56}, "neighbours": {"Ca1 and Ca2": "6 N at 2.56 to 2.62 Å [CaN₆ octahedron, angles 85 to 95°]", "Ce": "6 N (4 at 2.41 and 2 at 2.44 Å), 6 Ca (2 at 3.50 and 4 at 3.51 Å), 2 Ce at 3.54 Å and 4 Np at 3.54 Å [CeN₆ octahedron, angles 84 to 96°]", "Np": "6 N (1 at 2.37, 4 at 2.38 and 1 at 2.41 Å), 6 Ca (1 at 3.49, 3 at 3.50 and 2 at 3.51 Å), 4 Np (2 at 3.53 and 2 at 3.54 Å) and 2 Ce at 3.54 Å [NpN₆ octahedron, angles 84 to 96°]", "N1": "2 Np at 2.38 Å, 1 Ce at 2.44 Å and 3 Ca (1 at 2.56 and 2 at 2.61 Å)", "N2": "3 Np (2 at 2.38 and 1 at 2.41 Å) and 3 Ca (1 at 2.59 and 2 at 2.60 Å)", "N3": "1 Np at 2.37 Å, 2 Ce at 2.41 Å and 3 Ca (2 at 2.57 and 1 at 2.62 Å)"}, "shortest_distances_of_other_pairs_Å": {"Ca–Ca": 3.53}, "lowest_mixture_of_other_formulas": [{"formula": "Ca2NpN3", "space_group": "C2/m", "share_of_atoms": 0.5, "formation_energy_eV_per_atom": -1.465, "structure_is_by_analogy": true}, {"formula": "CaNpN2", "space_group": "R-3m", "share_of_atoms": 0.333, "formation_energy_eV_per_atom": -1.523, "structure_is_from": "OQMD"}, {"formula": "CeN", "space_group": "Fm-3m", "share_of_atoms": 0.167, "formation_energy_eV_per_atom": -1.7, "structure_is_from": "the Materials Project"}], "energy_above_that_mixture_meV_per_atom": 7}, "structure": {"cell": {"a": 15.328, "b": 3.538, "c": 6.996, "beta": 102.46}, "sites": [["Ca", "2a", 0, 0, 0], ["Ca", "4i", 0.3331, 0, 0.6665], ["Ce", "2c", 0, 0, 0.5], ["Np", "4i", 0.3333, 0, 0.1659], ["N", "4i", 0.1626, 0, 0.6051], ["N", "4i", 0.173, 0, 0.0652], ["N", "4i", 0.4916, 0, 0.2626]], "relaxed_in": "r²SCAN", "before_relaxation": {"source": "a calculated one from the Alexandria database", "space_group": "C2/m", "cell": {"a": 15.237, "b": 3.519, "c": 7.022, "beta": 102.94}, "sites": [["Ca", "2a", 0, 0, 0], ["Ca", "4i", 0.3327, 0, 0.6669], ["Ce", "2c", 0, 0, 0.5], ["Np", "4i", 0.3327, 0, 0.166], ["N", "4i", 0.1643, 0, 0.6117], ["N", "4i", 0.176, 0, 0.0651], ["N", "4i", 0.486, 0, 0.2533]]}}, "notes_on_the_results": {"notes": ["Through its 6 N, Ca1 shares edges with 6 Ca, 2 Ce and 4 Np, and corners with 4 Ce and 2 Np. Through its 6 N, Ca2 shares edges with 6 Ca, 2 Ce and 4 Np, and corners with 1 Ce and 5 Np. Through its 6 N, Ce shares edges with 6 Ca, 2 Ce and 4 Np, and corners with 6 Ca. Through its 6 N, Np shares edges with 6 Ca, 2 Ce and 4 Np, and corners with 6 Ca.", "Against the structure on which the magnetic orders were first compared, the lowest one's relaxation shifts atoms by up to 0.04 Å.", "Its gap is called direct or indirect in the zone of the magnetic cell, which is twice as large as the crystal's primitive cell and folds its bands. r²SCAN puts the filled 5f levels of neptunium too high and the empty ones too low, so the real gap may be much wider than r²SCAN's.", "Spin–orbit coupling changes the gap by at most a third, and on average narrows the direct gaps by under a third of the least one, so the bands are taken not to be inverted by it."]}, "run_times": {"relaxation_and_ground_state": ["The learned potential PET-OMat, first guess at the structure, which DFT may not use (12 atoms): 7 s on 4 vCPUs (Intel Xeon).", "r²SCAN single point, 2 runs (12 atoms): 64 s (60 k-points, spin-polarised) and 99 s (200 k-points, light settings) on 4 vCPUs (Intel Xeon).", "r²SCAN single point, 22 runs (spin-polarised): from 14 s (12 atoms, 200 k-points, light settings) to 38 min (24 atoms, 144 k-points) on 16 vCPUs, summing to 3.0 h.", "r²SCAN single point (48 atoms, 72 k-points, spin-polarised): 74 min on 32 vCPUs (Intel Xeon).", "r²SCAN relaxation, 4 runs (spin-polarised): from 2.3 min (12 atoms, 240 k-points, 10 steps) to 15 min (12 atoms, 108 k-points, 9 steps) on 16 vCPUs, summing to 40 min.", "r²SCAN relaxation, 5 runs (spin-polarised): from 17 min (24 atoms, 48 k-points, 8 steps) to 2.2 h (48 atoms, 36 k-points, 9 steps) on 32 vCPUs (Intel Xeon), summing to 3.8 h.", "r²SCAN relaxation, with its SCF unconverged, 5 runs (spin-polarised): from 1.9 min (24 atoms, 48 k-points) to 13 min (48 atoms, 36 k-points) on 16 vCPUs, summing to 30 min.", "r²SCAN relaxation, stopped by an error (24 atoms, 60 k-points, spin-polarised): 71 s on 16 vCPUs (AMD EPYC).", "r²SCAN single point, with its SCF unconverged, 2 runs (spin-polarised): 4.6 min (24 atoms, 144 k-points) and 24 min (48 atoms, 72 k-points) on 16 vCPUs (Intel Xeon).", "r²SCAN single point with band energies, 3 runs (24 atoms, spin-polarised): from 3.3 min (48 k-points, bands at 10 k-points) to 9.4 min (144 k-points, bands at 27 k-points) on 16 vCPUs (Intel Xeon), summing to 21 min.", "r²SCAN+SOC single point with band energies, 2 runs (24 atoms, 48 k-points): 37 min (bands at 10 k-points) and 1.8 h (with a search for the band edges over many further k-points) on 16 vCPUs (Intel Xeon).", "Together these used 279 vCPU-hours."]}}